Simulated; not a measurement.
{"formula": "GeVO4", "space_group": "I4_1md", "property": "effective masses", "method": {"name": "r²SCAN+U without spin–orbit coupling or phonons, as the bare bands' conductivity masses, averaged over each edge's carriers at 300 K", "program": "The DFT code and BoltzTraP2 26.3.1"}, "notes": ["A carrier's mass is the harmonic mean over directions.", "The distance to the next band is the least at one k-point, among the states within 0.1 eV of the edge.", "The masses are averaged over magnetic domains.", "The moments are held in their order, which a real crystal may have lost at 300 K. Another order, even of nearly the same energy, can halve or double a heavy mass.", "These masses can depend strongly on the U, and with the same U two codes differed by a quarter in one of our tests. Real carriers in such a crystal may hop as small polarons, which are left out.", "The remaining notes are on the crystal's structure and ground state.", "r²SCAN+U can choose the wrong magnetic order, or give one to a crystal that really has none.", "A U can give moments to a compound with one d electron that really has none, as it does the metal SrVO₃, and VO₂, whose ions really pair."], "caution": "Some of these results are doubtful; see the notes after them.", "values": {"electron_mass_mₑ": 4.0, "electron_masses_by_direction_mₑ": {"in the ab plane": 3.5, "along c": 5.8}, "electron_density_of_states_mass_mₑ": 11, "effective_density_of_conduction_states_at_300_K_per_cm3": 9.2e+20, "distance_to_the_next_conduction_band_of_its_spin_eV": 0.11, "hole_mass_mₑ": 6.3, "hole_masses_by_direction_mₑ": {"in the ab plane": 6.3, "along c": 6.5}, "hole_density_of_states_mass_mₑ": 7.5, "effective_density_of_valence_states_at_300_K_per_cm3": 5.2e+20, "distance_to_the_next_valence_band_of_its_spin_eV": 0.04}, "structure": {"cell": {"a": 6.237, "c": 5.897}, "sites": [["Ge", "4a", 0, 0, 0], ["V", "4a", 0, 0, 0.4977], ["O", "8b", 0, 0.1944, 0.2452], ["O", "8b", 0, 0.1993, 0.7611]], "relaxed_in": "r²SCAN+U (U = 1 eV on V)", "starting_structure": "a calculated one from the Alexandria database"}, "ground_state": {"method": "r²SCAN+U", "program": "dft", "energy_above_hull_meV_per_atom": 0, "magnetic_order": "antiferromagnetic"}, "notes_on_the_results": {"notes": ["The gap of these bands, 1.50 eV, is well under HSE06's, 2.84, but HSE06 can overstate the gaps of such compounds, so either may be the nearer.", "The magnetic cell is twice as large as the crystal's primitive cell. That folds the bands, so the next band can be the same one, brought from another wavevector."], "on_the_method": {"known_error": "We have no test on magnets or on bands as narrow as its electrons' and holes', whose masses depend strongly on the functional and the U, and whose real carriers often hop as small polarons."}}, "run_times": {"this_property": ["r²SCAN+U single point with band energies, 5 runs (24 atoms, 180 k-points, spin-polarised): from 38 s (bands at 72 k-points) to 1.9 min (bands at 320 k-points) on 16 vCPUs (AMD EPYC), summing to 7.2 min.", "BoltzTraP2, band interpolation and Boltzmann transport (24 atoms, 14 bands, 601 irreducible k-points): 8 s on 4 vCPUs (AMD EPYC).", "Together these used 1.9 vCPU-hours."]}}